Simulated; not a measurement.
{"formula": "Sr3MgNb2O9", "space_group": "P-3m1", "property": "dielectric response", "method": {"name": "r²SCAN perturbation theory, at 0 K", "program": "dft"}, "notes": ["The indices and the reflectance, at normal incidence, hold well below the gap and above the vibrations, and the polarisability is by Clausius and Mossotti's relation. A single permittivity is a mean over directions, and the single index and the reflectance follow from the mean electronic permittivity. The principal indices are listed lowest first, and the birefringence is their spread.", "Tensors have x along a and y in the plane of a and b, and a Born tensor is that of the atom at its site's listed position, with a row for each direction of the field. An element's sites are numbered in the structure's order.", "The listed frequencies are harmonic, at Γ and transverse, with each degenerate set given once, and a negative one is imaginary. Stability away from Γ wasn't calculated.", "The remaining notes are on the crystal's structure and ground state.", "In a wide-gap oxide of Ti, V, Nb, Ta, Mo or W, the gap in r²SCAN is typically 0 to 15% below the measured edge of absorption, by our tests."], "structure": {"cell": {"a": 5.66, "c": 6.948}, "sites": [["Sr", "1a", 0, 0, 0], ["Sr", "2d", "1/3", "2/3", 0.3323], ["Mg", "1b", 0, 0, 0.5], ["Nb", "2d", "1/3", "2/3", 0.8189], ["O", "3e", 0.5, 0, 0], ["O", "6i", 0.169, 0.831, 0.6717]], "relaxed_in": "r²SCAN", "starting_structure": "a calculated one, made by putting other elements into a structure from the Materials Project or the Crystallography Open Database and relaxing it with the learned potential PET-OMat"}, "values": {"static_permittivity": null, "electronic_permittivity": 4.25, "ionic_permittivity": null, "refractive_index": 2.06, "principal_refractive_indices": [2.039, 2.074, 2.074], "birefringence": 0.035, "reflectance_below_the_gap": 0.12, "electronic_polarisability_Å3_per_formula_unit": 23.9, "static_permittivity_tensor": null, "electronic_permittivity_tensor": [[4.3, 0, 0], [0, 4.3, 0], [0, 0, 4.16]], "born_charges_e": [{"site": "Sr1", "mean": 2.51, "tensor": [[2.81, 0, 0], [0, 2.81, 0], [0, 0, 1.89]]}, {"site": "Sr2", "mean": 2.57, "tensor": [[2.42, 0, 0], [0, 2.42, 0], [0, 0, 2.85]]}, {"site": "Mg", "mean": 2.76, "tensor": [[2.7, 0, 0], [0, 2.7, 0], [0, 0, 2.89]]}, {"site": "Nb", "mean": 6.53, "tensor": [[6.76, 0, 0], [0, 6.76, 0], [0, 0, 6.08]]}, {"site": "O1", "mean": -2.86, "tensor": [[-1.72, 0, 0], [0, -4.16, -1.82], [0, -1.39, -2.7]]}, {"site": "O2", "mean": -2.48, "tensor": [[-2.82, 0.54, -0.64], [0.54, -2.2, 0.37], [-0.76, 0.44, -2.42]]}], "infrared_active_frequencies_cm-1": [26, 91, 93, 101, 106, 198, 237, 287, 364, 372, 407, 439, 549, 632, 683, 854], "permittivity_that_each_adds": null, "other_optical_frequencies_cm-1": [-40, 15, 76, 95, 97, 205, 279, 292, 384, 434, 630, 847], "highest_polar_longitudinal_frequency_cm-1": 856}, "ground_state": {"method": "r²SCAN", "program": "dft", "energy_above_hull_meV_per_atom": 11, "magnetic_order": "none"}, "notes_on_the_results": {"notes": ["The static permittivity is too unsure to count as a result. A vibration at Γ is imaginary, at 40i cm⁻¹, so in r²SCAN the crystal would distort, unless zero-point motion or heat holds it. The ions' response holds only at a minimum. Moving the atoms along the vibration at 40i cm⁻¹ would lower the space group to P321. As calculated, the static permittivity would be 72.6 in the plane of a and b and 40.6 along c, with a mean of 61.9.", "The lowest optical vibration's kinetic energy is 100% O, and the highest one's 99% O.", "By site, the lowest vibration's kinetic energy is 54% O1 and 46% O2.", "The structure's symmetry forbids piezoelectricity.", "The remaining notes are on the crystal's structure and ground state.", "The crystal lies 11 meV per atom above another structure of this formula, one from our own calculations in space group P-3c1."], "on_the_method": {"known_error": "In our tests against measurements, in r²SCAN, electronic permittivities under 5, in transition metals' compounds, were typically 10% off (4 crystals)."}}, "run_times": {"this_property": ["r²SCAN DFPT Γ-point phonons, permittivity and Born charges with their ground state (15 atoms, 4×4×4 k-mesh, further k-points of its own for the field's response): 31 s on 16 vCPUs (AMD EPYC).", "r²SCAN DFPT Γ-point phonons with their ground state (15 atoms, 243 k-points): 55 s on 16 vCPUs (AMD EPYC).", "Together these used 23 vCPU-minutes."]}}